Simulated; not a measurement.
{"formula": "Zr3Zn3N", "space_group": "Fd-3m", "property": "surface energy and work function", "of": {"face": "(1 1 1)", "terminations": ["Zn3N, with Zn at 0.80 Å beneath it as cut", "Zn, with 3 Zr at 0.50 Å beneath it as cut"]}, "method": {"name": "r²SCAN on a slab", "program": "dft", "known_error": "In our r²SCAN tests, work functions were 0.2 eV too low on average and up to 0.7 (37 faces of 16 crystals), and five elements' mean surface energies within 21% of measurement; compounds' are untested."}, "notes": ["The surface stress is rough: in our test on one face of a metal, it went from 0.8 to 1.9 N/m with the mesh and the thickness.", "The cut breaks 23.7 Zn–Zn (2.59 to 2.74 Å), 23.7 Zr–Zn (3.11 to 3.13 Å), 9.5 Zr–Zr (3.20 Å) and 4.7 Zr–N (2.26 Å) bonds per nm², for the two new faces together.", "The slab's two sides differ, so its energy and stress are their means, and any pair of numbers is in the order of the terminations.", "The slab is bare and stoichiometric. A learned potential (PET-OMat) chose its cut and starting positions, from which r²SCAN relaxed it, with its middle held. A reconstruction may have been missed, and no other thickness was tried."], "structure": {"origin_choice": 2, "cell": {"a": 12.081}, "sites": [["Zr", "48f", 0.4377, 0.125, 0.125], ["Zn", "16c", 0, 0, 0], ["Zn", "32e", 0.2051, 0.2051, 0.2051], ["N", "16d", 0.5, 0.5, 0.5]], "relaxed_in": "r²SCAN", "starting_structure": "a calculated one from the Materials Project", "slab": {"atoms": 56, "thickness_A": 14.0, "surface_cell": {"a": 8.54, "b": 8.54, "gamma": 120.0}}}, "values": {"mean_surface_energy_J_per_m2": 1.88, "work_function_eV": [4.4, 3.64], "mean_tensile_surface_stress_averaged_over_directions_N_per_m": 0.2, "outer_atoms_move_out_from_slab_middle_A": [{"Zn": -0.31, "N": -0.32}, {"Zn": -0.07}]}, "ground_state": {"method": "r²SCAN", "program": "dft", "energy_above_hull_meV_per_atom": 0, "magnetic_order": "none"}, "notes_on_the_results": {"notes": ["Another cut of this face gives 1.8 J/m², as the mean of its two sides."]}, "run_times": {"this_property": ["The learned potential PET-OMat, first guess at the structure, which DFT may not use (28 atoms): 8 s on 4 vCPUs (Intel Xeon).", "The learned potential PET-OMat, screening and relaxations of candidate slabs, 4 runs: from 67 s (at most 112 atoms, 1 face) to 4.3 min (at most 112 atoms, 6 faces) on 16 vCPUs (AMD EPYC), summing to 10 min.", "r²SCAN relaxation in a fixed cell, 6 runs (cell with vacuum): from 49 s (56 atoms, 25 k-points, 5 steps) to 2.8 min (84 atoms, 15 k-points, 6 steps) on 16 vCPUs (AMD EPYC), summing to 9.8 min.", "r²SCAN single point, 9 runs: from 46 s (56 atoms, 49 k-points, cell with vacuum) to 3.0 min (84 atoms, 35 k-points, cell with vacuum) on 16 vCPUs, summing to 14 min.", "Together these used 9.2 vCPU-hours.", "These runs were for 6 cuts of its faces together."]}}